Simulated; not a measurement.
{"formula": "La4S7", "space_group": "I-42m", "property": "plasma frequency and Fermi velocity", "method": {"name": "r²SCAN", "program": "The DFT code and BoltzTraP2 26.3.1", "known_error": "In our tests on 28 metals, its plasma frequencies missed the measured ones by 13% in the median and were mostly too high, most of all in the magnets Fe and FeSn, at 1.7 and 2.6 times the measured."}, "notes": ["BoltzTraP2 interpolated the bands from 10125 irreducible k-points. The sums over the Fermi surface are at 300 K, without spin–orbit coupling. The plasma frequency is Drude's, unscreened. All electrons are taken to have one mean free path λ, which isn't calculated. Correlations that make electrons heavier are left out."], "caution": "Some of these results are doubtful; see the notes after them.", "structure": {"cell": {"a": 5.756, "c": 16.276}, "sites": [["La", "8i", 0.2451, 0.2451, 0.1362], ["S", "2a", 0, 0, 0], ["S", "4c", 0, 0.5, 0], ["S", "8i", 0.2419, 0.2419, 0.319]], "relaxed_in": "r²SCAN", "starting_structure": "a calculated one from the Alexandria database"}, "values": {"plasma_frequency_eV": 3.37, "rms_fermi_velocity_1e5_m_per_s": 10.8, "resistivity_times_mean_free_path_1e-16_ohm_m2": 46.6, "lowest_plasma_frequency_eV": 0.07, "highest_plasma_frequency_eV": 4.13, "resistivity_times_mean_free_path_along_best_axis_1e-16_ohm_m2": 31.1, "resistivity_times_mean_free_path_along_worst_axis_1e-16_ohm_m2": null}, "ground_state": {"method": "r²SCAN", "program": "dft", "energy_above_hull_meV_per_atom": 75, "magnetic_order": "none"}, "notes_on_the_results": {"notes": ["The plasma frequency is 4.13 eV in the ab plane and 0.07 along c, with a root mean square of 3.37. On their own k-mesh, these sums have 0.091 states per eV and atom at the Fermi level.", "The resistivity times λ is 31.1 × 10⁻¹⁶ Ω m² in the ab plane and over 100000 along c, with a harmonic mean of 46.6. A product of over 999 isn't given as a value, since it is only rough, and the k-mesh's noise can make it far too low.", "A plasma frequency under 0.2 eV may be mostly the k-mesh's noise."]}, "run_times": {"this_property": ["r²SCAN single point with band energies (11 atoms, 200 k-points, bands at 34 k-points): 23 s on 4 vCPUs (AMD EPYC).", "r²SCAN single point with band energies, 27 runs (11 atoms, 200 k-points): from 15 s (bands at 87 k-points) to 82 s (bands at 619 k-points) on 16 vCPUs, summing to 17 min.", "BoltzTraP2, band interpolation and Boltzmann transport, 5 runs (11 atoms, 2 bands): from 3 s (187 irreducible k-points) to 12 s (1,237 irreducible k-points) on 4 vCPUs (AMD EPYC), summing to 28 s.", "BoltzTraP2, band interpolation and Boltzmann transport, 2 runs (11 atoms, 2 bands): 65 s (3,434 irreducible k-points) and 9.7 min (10,125 irreducible k-points) on 32 vCPUs (AMD EPYC).", "Together these used 10 vCPU-hours."]}}